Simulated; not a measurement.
{"formula": "Ag2HgGeTe4", "space_group": "I-42m", "property": "phonon-limited electrical resistivity", "method": {"name": "An attempt at harmonic phonons and their coupling to the electrons by linear response in PBEsol, with spin–orbit coupling, and then at the Boltzmann equation, whose result our own script scales to the converged plasma energy", "program": "dft"}, "notes": ["The second relaxation and the linear response have no dispersion forces.", "The second relaxation has no spin–orbit coupling.", "It's in PBEsol since we don't run r²SCAN's linear response with spin–orbit coupling.", "The remaining notes are on the crystal's structure and ground state.", "r²SCAN+rVV10 puts Cu's and Ag's filled d levels too high, so such a compound's gap is typically 0.6 to 1.1 eV too narrow, and can close."], "caution": "Some of these results are doubtful; see the notes after them.", "values": {"resistivity_300K_microohm_cm": null}, "structure": {"cell": {"a": 6.333, "c": 12.622}, "sites": [["Ag", "4d", 0, 0.5, 0.25], ["Hg", "2a", 0, 0, 0], ["Ge", "2b", 0, 0, 0.5], ["Te", "8i", 0.2333, 0.2333, 0.3751]], "relaxed_in": "r²SCAN+rVV10", "starting_structure": "a calculated one from the Alexandria database"}, "ground_state": {"method": "r²SCAN+rVV10", "program": "dft", "energy_above_hull_meV_per_atom": 12, "magnetic_order": "none"}, "notes_on_the_results": {"notes": ["No value is given. It is a semimetal or a poor metal, with a plasma energy of 1.0 eV in PBEsol, whose few carriers depend too much on the functional and the mesh.", "The run for the linear response has 3.7 times as many states at the Fermi level as the ground state's, so its coupling could be that of another state. Relaxed again, its volume is 1.2% smaller. The run's numbers follow all the same. They may be far off.", "The DFT code relaxed the crystal again in PBEsol, where its volume is 1.2% smaller. Linear response gave its harmonic phonons and their coupling to the electrons, with spin–orbit coupling, on a mesh that stands for a supercell 12 Å wide. The electrons' smearing of 0.4 eV, with which the phonons were calculated, can hide a weak charge-density wave. For the sums over the Fermi surface, the phonons and their coupling were interpolated onto a much denser mesh.", "By the Boltzmann equation, phonons give a perfect crystal 106 μΩ cm at 300 K, as the inverse of its mean conductivity. It is 100 in the plane of a and b, and 118 along c.", "Carriers, in PBEsol: a plasma energy of 1.03 eV, 0.07 states per eV per atom at the Fermi level, and a root mean square speed of 0.41 × 10⁶ m/s. The plasma energy is a root mean square over directions. It is 1.06 in the plane of a and b, and 0.951 along c.", "Scattering: λ = 0.09, and λ_tr = 0.10 with each collision counted by how much it turns the current. Half of λ_tr comes from phonons under 6.2 meV. The lifetime, by Drude's formula, is 44.1 fs.", "In μΩ cm, the resistivity is 1207 λ_tr over the square of the plasma energy in eV, times 0.98 for how fully 300 K excites the phonons, and times 0.96 for the rest: the current favours the states that scatter least, and the bands change within kT of the Fermi level. With only the temperature and the phonons' excitation changed, as in Ziman's formula, it rises by 0.344% per K at 300 K, and falls to 22.4 μΩ cm at 77 K, where that formula errs high. Half of the resistivity at 77 K comes from phonons under 5.3 meV.", "The mean free path, weighted by the current, is 19.3 nm. A square wire 8 nm wide along a, the best of three directions at right angles, would have 224 μΩ cm, if its walls scatter every electron diffusely. Wires in other directions may differ: in our two tests on cubic metals, they gave up to 7% more in NiAl, and about twice as much in ReO₃.", "By Drude's formula, the resistivity is scaled from the plasma energy on the Fermi surface's mesh to the converged one. The mean free path isn't scaled, and its change with the mesh isn't given. With an eighth of the points on the mesh for the Fermi surface, the resistivity comes out within 1%, and the wire's differs by 1%. The full mesh's density of states is within 3% of the converged one. The phonons' own mesh wasn't refined. The phonons were calculated directly at none of the wavevectors that would double the primitive cell, so an instability there could be missed."], "on_the_method": {"known_error": "In our tests on 16 heavy metals it gave 0.6 to 1.3 times the measured resistivities, and typically 0.85 times. Those runs had passed the checks that this one failed."}}, "run_times": {"this_property": ["PBEsol single point, 2 runs (8 atoms): 10 s (36 k-points) and 31 s (392 k-points) on 4 vCPUs (Intel Xeon).", "PBEsol relaxation (8 atoms, 147 k-points, 5 steps): 31 s on 4 vCPUs (Intel Xeon).", "PBEsol+SOC DFPT electron–phonon coupling with its ground state, Boltzmann resistivity and Eliashberg equations (8 atoms, 243 k-points, 9-point q-mesh, 4,608-point fine k- and q-mesh): 6.4 h on 60 vCPUs (Intel Xeon).", "Together these used 384 vCPU-hours."]}}